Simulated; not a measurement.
{"formula": "Sc5ZrZn6", "space_group": "Cmmm", "property": "orbital make-up of the electronic states", "method": {"name": "r²SCAN, with Löwdin's projections of the states", "program": "our DFT code", "known_error": "In our tests on 61 crystals, our DFT code and VASP agreed within 0.05 eV on a centre and 1 point on a share nine times in ten, but another choice of orbitals often changes a share by 10 to 60% of itself, and typically moves a centre by 0.1 eV, or by 0.3 for an early metal's d and 0.7 for a metal's p."}, "notes": ["Our DFT code projects the states on free atoms' orbitals, made orthogonal by Löwdin's method, and our own script averages over energy, so counts and shares are approximate.", "A shell's centre is the mean energy of the middle 80% of its filled states, over all its element's atoms, and its marks are the means around their 10% and 90% points. Its count includes its share of the bonds, so a formally empty shell has one too.", "In our tests against measurement (in arXiv:1505.05245 and arXiv:2007.11150), r²SCAN put the d states of Zn and Cd 1.6 to 3.2 eV too high.", "Energies are from the Fermi level, and states are counted down to −17 eV. A shell may have gaps between its marks, so its centre is a mean and needn't be a level. Weight in a distant band can pull a mark far out, and the centre too.", "Densities of states are of both spins, and are converged to about 5%, except beside narrow peaks and in dips. Those at the Fermi level are averaged over about 0.1 eV, so beside a steep edge they take in its tail.", "The rest of the states lies in shells that aren't named, such as most elements' outer s, or in no orbital, as between the atoms. Most metals' empty p shells aren't projected on, so their neighbours' counts and shares take in part of that weight.", "The d shell of Sc is wide enough to take in part of the neighbours' states, so its weight in the filled states and at the Fermi level can be too high.", "The remaining notes are on the crystal's structure and ground state.", "r²SCAN can give a metal moments that are too large, or that the real one lacks, and can choose the wrong order."], "values": {"filled_shells": {"Sc 3d": {"electrons_per_atom": 2.1, "centre_eV": -1.56, "lower_mark_eV": -4.7, "upper_mark_eV": -0.2}, "Zr 4d": {"electrons_per_atom": 3.6, "centre_eV": -1.62, "lower_mark_eV": -4.7, "upper_mark_eV": -0.3}, "Zn 3d": {"electrons_per_atom": 9.9, "centre_eV": -7.23, "lower_mark_eV": -7.4, "upper_mark_eV": -7.1}}, "states_at_the_fermi_level_per_eV_per_atom": 0.67, "mean_states_per_eV_per_atom_in_ranges_from_the_fermi_level": {"−1.5 to 0 eV": 0.69, "−0.3 to 0 eV": 0.73, "0 to 0.3 eV": 0.72, "0 to 1.5 eV": 0.75}, "shares_at_the_fermi_level_percent": {"Sc 3d": 65, "Zr 4d": 13, "Zn 3d": 1, "the rest": 21}, "states_at_the_fermi_level_per_eV_per_atom_of_its_element": {"Sc 3d": 1.04, "Zr 4d": 1.06, "Zn 3d": 0.017}}, "structure": {"cell": {"a": 4.702, "b": 14.131, "c": 6.667}, "sites": [["Sc", "2a", 0, 0, 0], ["Sc", "4i", 0, 0.3335, 0], ["Sc", "4j", 0, 0.3336, 0.5], ["Zr", "2d", 0, 0, 0.5], ["Zn", "4l", 0, 0.5, 0.2467], ["Zn", "8n", 0, 0.1678, 0.2478]], "relaxed_in": "r²SCAN", "starting_structure": "a calculated one from the Alexandria database"}, "ground_state": {"method": "r²SCAN", "program": "our DFT code", "energy_above_hull_meV_per_atom": 9, "magnetic_order": "ferromagnetic"}, "notes_on_the_results": {"notes": ["Within 1.5 eV of the Fermi level the density of states, per eV and atom and averaged over about 0.1 eV, is highest (1.16) at +1.35 eV. Within 1.5 eV of the Fermi level it is lowest (0.43) at +0.70 eV."]}, "run_times": {"this_property": ["Our DFT code, r²SCAN single point with density of states (12 atoms, 384 k-points, 2,250-point k-mesh for the density of states, spin-polarised): 99 s on 16 vCPUs (AMD EPYC)."]}}